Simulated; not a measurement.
{"series": "A molecule breaks one of a surface atom's bonds (the etchant: H₂O; the proton's relay: none; the surface: amorphous Si₂N₂O with 1.7 NH₂, 3.4 OH and 3.4 NH per nm²; the site: 2; the atom's end groups: F; the atom's bonds to the solid: 3; the kind of bond: one to the solid)", "what_changes": "the bond", "about": "These values are gathered from the members' own records, and the series may have further members that aren't given here. A pair of members is compared in the methods that have both. The methods disagree on it if two put it in opposite orders, each by more than any stated margin, and it's otherwise too close to tell if one is within that margin. Signs are counted likewise. A percentage is null where the mean size is within the margin. Agreement between methods doesn't show that they're right.", "quantities": [{"quantity": "the barrier from the lowest earlier minimum on the surface to the saddle, in eV", "methods_and_checks": ["Plane-wave PAW DFT on slabs in VASP 6.6.1, with no zero-point terms. A learned potential proposed the structures, r²SCAN+rVV10 converged them, and any other method is a single point on those. Where 17 saddles from the same search were set against experiments, mostly for small molecules on silicon and metals, r²SCAN+rVV10's energy from the gas was off by 0.38 eV on average (70% of their mean size), and too low in 16. Against seven measured activation energies of eliminations from silanes, halodisilanes and germanes in the gas, r²SCAN+rVV10 with zero-point terms was off by 0.18 eV on average (8%), and missed our mark on the changes between like reactions (0.28 eV off, or about 100% of their mean size). On those molecules ωB97M-V (7%) and CCSD(T) (5%) met our marks. The highest step of one atom's removal didn't predict the measured activation energies of eight whole etches of Si and SiO₂, and missed our mark. Three of those, all by halogens or their atoms, had a stage for which no path to a stable product was found, and the other five were off by 0.8 eV on average (about 80%). These checks, and any counts of repeated searches, are from calculations in our DFT code, another code. The quickest 26 of 28 steps that were searched afresh in both codes had the same sort of outcome, though in one a search found only a part of the path. Their r²SCAN+rVV10 barriers and other energies differed by a mean 0.018 eV (under 2%), and by at most 0.05 eV but for two reaction energies (0.13 and 0.28 eV), whose searches probably found different products. The other 2 weren't compared. RPBE has no dispersion term, so can put a state that dispersion binds, as it does a large adsorbed molecule, far too high. The methods' agreement is therefore also counted without it."], "members": [{"member": "to *N (a back bond)", "note": "Its own record lists a doubt. Its path passes a lower adduct in which the bond stays as a dative one (intermediate 1, 0.17 eV below the product in r²SCAN+rVV10), and like steps that are written as additions stop at that adduct.", "r²SCAN+rVV10": 1.45, "HSE06-D3(BJ)": 1.56, "rev-vdW-DF2": 1.43, "RPBE": 1.63}, {"member": "to *O (a back bond)", "note": "Its own record lists a doubt.", "r²SCAN+rVV10": 1.55, "HSE06-D3(BJ)": 1.65, "rev-vdW-DF2": 1.5, "RPBE": 1.67}], "agreement": {"margin": 0.03, "all methods but RPBE": {"on_each_member's_sign": {"agree": 2, "disagree": 0}, "on_each_pair's_order": {"agree": 1, "disagree": 0}}, "all methods": {"on_each_member's_sign": {"agree": 2, "disagree": 0}, "on_each_pair's_order": {"agree": 1, "disagree": 0}}, "HSE06-D3(BJ) against r²SCAN+rVV10": {"on_each_member's_sign": {"agree": 2, "disagree": 0}, "on_each_pair's_order": {"agree": 1, "disagree": 0}, "mean_difference": 0.105, "mean_absolute_difference_as_percent_of_the_mean_size": 7.0, "mean_absolute_difference_in_changes_between_members_as_percent_of_their_mean_size": 10.0}, "rev-vdW-DF2 against r²SCAN+rVV10": {"on_each_member's_sign": {"agree": 2, "disagree": 0}, "on_each_pair's_order": {"agree": 1, "disagree": 0}, "mean_difference": -0.035, "mean_absolute_difference_as_percent_of_the_mean_size": 2.3, "mean_absolute_difference_in_changes_between_members_as_percent_of_their_mean_size": 30.0}, "RPBE against r²SCAN+rVV10": {"on_each_member's_sign": {"agree": 2, "disagree": 0}, "on_each_pair's_order": {"agree": 1, "disagree": 0}, "mean_difference": 0.15, "mean_absolute_difference_as_percent_of_the_mean_size": 10.0, "mean_absolute_difference_in_changes_between_members_as_percent_of_their_mean_size": 60.0}}}, {"quantity": "the largest rise on the whole way from the reactants to the products, any desorption included, in eV", "methods_and_checks": ["Plane-wave PAW DFT on slabs in VASP 6.6.1, with no zero-point terms. A learned potential proposed the structures, r²SCAN+rVV10 converged them, and any other method is a single point on those. Where 17 saddles from the same search were set against experiments, mostly for small molecules on silicon and metals, r²SCAN+rVV10's energy from the gas was off by 0.38 eV on average (70% of their mean size), and too low in 16. Against seven measured activation energies of eliminations from silanes, halodisilanes and germanes in the gas, r²SCAN+rVV10 with zero-point terms was off by 0.18 eV on average (8%), and missed our mark on the changes between like reactions (0.28 eV off, or about 100% of their mean size). On those molecules ωB97M-V (7%) and CCSD(T) (5%) met our marks. The highest step of one atom's removal didn't predict the measured activation energies of eight whole etches of Si and SiO₂, and missed our mark. Three of those, all by halogens or their atoms, had a stage for which no path to a stable product was found, and the other five were off by 0.8 eV on average (about 80%). These checks, and any counts of repeated searches, are from calculations in our DFT code, another code. The quickest 26 of 28 steps that were searched afresh in both codes had the same sort of outcome, though in one a search found only a part of the path. Their r²SCAN+rVV10 barriers and other energies differed by a mean 0.018 eV (under 2%), and by at most 0.05 eV but for two reaction energies (0.13 and 0.28 eV), whose searches probably found different products. The other 2 weren't compared. RPBE has no dispersion term, so can put a state that dispersion binds, as it does a large adsorbed molecule, far too high. The methods' agreement is therefore also counted without it."], "members": [{"member": "to *N (a back bond)", "note": "Its own record lists a doubt. Its path passes a lower adduct in which the bond stays as a dative one (intermediate 1, 0.17 eV below the product in r²SCAN+rVV10), and like steps that are written as additions stop at that adduct.", "r²SCAN+rVV10": 1.45, "HSE06-D3(BJ)": 1.56, "rev-vdW-DF2": 1.43, "RPBE": 1.63}, {"member": "to *O (a back bond)", "note": "Its own record lists a doubt.", "r²SCAN+rVV10": 1.55, "HSE06-D3(BJ)": 1.65, "rev-vdW-DF2": 1.5, "RPBE": 1.67}], "agreement": {"margin": 0.03, "all methods but RPBE": {"on_each_member's_sign": {"agree": 2, "disagree": 0}, "on_each_pair's_order": {"agree": 1, "disagree": 0}}, "all methods": {"on_each_member's_sign": {"agree": 2, "disagree": 0}, "on_each_pair's_order": {"agree": 1, "disagree": 0}}, "HSE06-D3(BJ) against r²SCAN+rVV10": {"on_each_member's_sign": {"agree": 2, "disagree": 0}, "on_each_pair's_order": {"agree": 1, "disagree": 0}, "mean_difference": 0.105, "mean_absolute_difference_as_percent_of_the_mean_size": 7.0, "mean_absolute_difference_in_changes_between_members_as_percent_of_their_mean_size": 10.0}, "rev-vdW-DF2 against r²SCAN+rVV10": {"on_each_member's_sign": {"agree": 2, "disagree": 0}, "on_each_pair's_order": {"agree": 1, "disagree": 0}, "mean_difference": -0.035, "mean_absolute_difference_as_percent_of_the_mean_size": 2.3, "mean_absolute_difference_in_changes_between_members_as_percent_of_their_mean_size": 30.0}, "RPBE against r²SCAN+rVV10": {"on_each_member's_sign": {"agree": 2, "disagree": 0}, "on_each_pair's_order": {"agree": 1, "disagree": 0}, "mean_difference": 0.15, "mean_absolute_difference_as_percent_of_the_mean_size": 10.0, "mean_absolute_difference_in_changes_between_members_as_percent_of_their_mean_size": 60.0}}}, {"quantity": "the saddle's energy from the gas, in eV", "methods_and_checks": ["Plane-wave PAW DFT on slabs in VASP 6.6.1, with no zero-point terms. A learned potential proposed the structures, r²SCAN+rVV10 converged them, and any other method is a single point on those. Where 17 saddles from the same search were set against experiments, mostly for small molecules on silicon and metals, r²SCAN+rVV10's energy from the gas was off by 0.38 eV on average (70% of their mean size), and too low in 16. Against seven measured activation energies of eliminations from silanes, halodisilanes and germanes in the gas, r²SCAN+rVV10 with zero-point terms was off by 0.18 eV on average (8%), and missed our mark on the changes between like reactions (0.28 eV off, or about 100% of their mean size). On those molecules ωB97M-V (7%) and CCSD(T) (5%) met our marks. The highest step of one atom's removal didn't predict the measured activation energies of eight whole etches of Si and SiO₂, and missed our mark. Three of those, all by halogens or their atoms, had a stage for which no path to a stable product was found, and the other five were off by 0.8 eV on average (about 80%). These checks, and any counts of repeated searches, are from calculations in our DFT code, another code. The quickest 26 of 28 steps that were searched afresh in both codes had the same sort of outcome, though in one a search found only a part of the path. Their r²SCAN+rVV10 barriers and other energies differed by a mean 0.018 eV (under 2%), and by at most 0.05 eV but for two reaction energies (0.13 and 0.28 eV), whose searches probably found different products. The other 2 weren't compared. RPBE has no dispersion term, so can put a state that dispersion binds, as it does a large adsorbed molecule, far too high. The methods' agreement is therefore also counted without it."], "members": [{"member": "to *N (a back bond)", "note": "Its own record lists a doubt. Its path passes a lower adduct in which the bond stays as a dative one (intermediate 1, 0.17 eV below the product in r²SCAN+rVV10), and like steps that are written as additions stop at that adduct.", "r²SCAN+rVV10": 0.61, "HSE06-D3(BJ)": 0.74, "rev-vdW-DF2": 0.63, "RPBE": 1.19}, {"member": "to *O (a back bond)", "note": "Its own record lists a doubt.", "r²SCAN+rVV10": 0.71, "HSE06-D3(BJ)": 0.83, "rev-vdW-DF2": 0.7, "RPBE": 1.23}], "agreement": {"margin": 0.03, "all methods but RPBE": {"on_each_member's_sign": {"agree": 2, "disagree": 0}, "on_each_pair's_order": {"agree": 1, "disagree": 0}}, "all methods": {"on_each_member's_sign": {"agree": 2, "disagree": 0}, "on_each_pair's_order": {"agree": 1, "disagree": 0}}, "HSE06-D3(BJ) against r²SCAN+rVV10": {"on_each_member's_sign": {"agree": 2, "disagree": 0}, "on_each_pair's_order": {"agree": 1, "disagree": 0}, "mean_difference": 0.125, "mean_absolute_difference_as_percent_of_the_mean_size": 18.9, "mean_absolute_difference_in_changes_between_members_as_percent_of_their_mean_size": 10.0}, "rev-vdW-DF2 against r²SCAN+rVV10": {"on_each_member's_sign": {"agree": 2, "disagree": 0}, "on_each_pair's_order": {"agree": 1, "disagree": 0}, "mean_difference": 0.005, "mean_absolute_difference_as_percent_of_the_mean_size": 2.3, "mean_absolute_difference_in_changes_between_members_as_percent_of_their_mean_size": 30.0}, "RPBE against r²SCAN+rVV10": {"on_each_member's_sign": {"agree": 2, "disagree": 0}, "on_each_pair's_order": {"agree": 1, "disagree": 0}, "mean_difference": 0.55, "mean_absolute_difference_as_percent_of_the_mean_size": 83.3, "mean_absolute_difference_in_changes_between_members_as_percent_of_their_mean_size": 60.0}}}, {"quantity": "the adsorption energy, in eV", "methods_and_checks": ["Plane-wave PAW DFT on slabs in VASP 6.6.1, with no zero-point terms. A learned potential proposed the structures, r²SCAN+rVV10 converged them, and any other method is a single point on those. Where 17 saddles from the same search were set against experiments, mostly for small molecules on silicon and metals, r²SCAN+rVV10's energy from the gas was off by 0.38 eV on average (70% of their mean size), and too low in 16. Against seven measured activation energies of eliminations from silanes, halodisilanes and germanes in the gas, r²SCAN+rVV10 with zero-point terms was off by 0.18 eV on average (8%), and missed our mark on the changes between like reactions (0.28 eV off, or about 100% of their mean size). On those molecules ωB97M-V (7%) and CCSD(T) (5%) met our marks. The highest step of one atom's removal didn't predict the measured activation energies of eight whole etches of Si and SiO₂, and missed our mark. Three of those, all by halogens or their atoms, had a stage for which no path to a stable product was found, and the other five were off by 0.8 eV on average (about 80%). These checks, and any counts of repeated searches, are from calculations in our DFT code, another code. The quickest 26 of 28 steps that were searched afresh in both codes had the same sort of outcome, though in one a search found only a part of the path. Their r²SCAN+rVV10 barriers and other energies differed by a mean 0.018 eV (under 2%), and by at most 0.05 eV but for two reaction energies (0.13 and 0.28 eV), whose searches probably found different products. The other 2 weren't compared. RPBE has no dispersion term, so can put a state that dispersion binds, as it does a large adsorbed molecule, far too high. The methods' agreement is therefore also counted without it."], "members": [{"member": "to *N (a back bond)", "note": "Its own record lists a doubt. Its path passes a lower adduct in which the bond stays as a dative one (intermediate 1, 0.17 eV below the product in r²SCAN+rVV10), and like steps that are written as additions stop at that adduct.", "r²SCAN+rVV10": -0.84, "HSE06-D3(BJ)": -0.82, "rev-vdW-DF2": -0.8, "RPBE": -0.44}, {"member": "to *O (a back bond)", "note": "Its own record lists a doubt.", "r²SCAN+rVV10": -0.84, "HSE06-D3(BJ)": -0.81, "rev-vdW-DF2": -0.8, "RPBE": -0.44}], "agreement": {"margin": 0.03, "all methods but RPBE": {"on_each_member's_sign": {"agree": 2, "disagree": 0}, "on_each_pair's_order": {"agree": 0, "disagree": 0, "too_close_to_tell": 1}}, "all methods": {"on_each_member's_sign": {"agree": 2, "disagree": 0}, "on_each_pair's_order": {"agree": 0, "disagree": 0, "too_close_to_tell": 1}}, "HSE06-D3(BJ) against r²SCAN+rVV10": {"on_each_member's_sign": {"agree": 2, "disagree": 0}, "on_each_pair's_order": {"agree": 0, "disagree": 0, "too_close_to_tell": 1}, "mean_difference": 0.025, "mean_absolute_difference_as_percent_of_the_mean_size": 3.0, "mean_absolute_difference_in_changes_between_members_as_percent_of_their_mean_size": null}, "rev-vdW-DF2 against r²SCAN+rVV10": {"on_each_member's_sign": {"agree": 2, "disagree": 0}, "on_each_pair's_order": {"agree": 0, "disagree": 0, "too_close_to_tell": 1}, "mean_difference": 0.04, "mean_absolute_difference_as_percent_of_the_mean_size": 4.8, "mean_absolute_difference_in_changes_between_members_as_percent_of_their_mean_size": null}, "RPBE against r²SCAN+rVV10": {"on_each_member's_sign": {"agree": 2, "disagree": 0}, "on_each_pair's_order": {"agree": 0, "disagree": 0, "too_close_to_tell": 1}, "mean_difference": 0.4, "mean_absolute_difference_as_percent_of_the_mean_size": 47.6, "mean_absolute_difference_in_changes_between_members_as_percent_of_their_mean_size": null}}}, {"quantity": "the reaction energy, in eV", "methods_and_checks": ["Plane-wave PAW DFT on slabs in VASP 6.6.1, with no zero-point terms. A learned potential proposed the structures, r²SCAN+rVV10 converged them, and any other method is a single point on those. Where 17 saddles from the same search were set against experiments, mostly for small molecules on silicon and metals, r²SCAN+rVV10's energy from the gas was off by 0.38 eV on average (70% of their mean size), and too low in 16. Against seven measured activation energies of eliminations from silanes, halodisilanes and germanes in the gas, r²SCAN+rVV10 with zero-point terms was off by 0.18 eV on average (8%), and missed our mark on the changes between like reactions (0.28 eV off, or about 100% of their mean size). On those molecules ωB97M-V (7%) and CCSD(T) (5%) met our marks. The highest step of one atom's removal didn't predict the measured activation energies of eight whole etches of Si and SiO₂, and missed our mark. Three of those, all by halogens or their atoms, had a stage for which no path to a stable product was found, and the other five were off by 0.8 eV on average (about 80%). These checks, and any counts of repeated searches, are from calculations in our DFT code, another code. The quickest 26 of 28 steps that were searched afresh in both codes had the same sort of outcome, though in one a search found only a part of the path. Their r²SCAN+rVV10 barriers and other energies differed by a mean 0.018 eV (under 2%), and by at most 0.05 eV but for two reaction energies (0.13 and 0.28 eV), whose searches probably found different products. The other 2 weren't compared. RPBE has no dispersion term, so can put a state that dispersion binds, as it does a large adsorbed molecule, far too high. The methods' agreement is therefore also counted without it."], "members": [{"member": "to *N (a back bond)", "note": "Its own record lists a doubt. Its path passes a lower adduct in which the bond stays as a dative one (intermediate 1, 0.17 eV below the product in r²SCAN+rVV10), and like steps that are written as additions stop at that adduct.", "r²SCAN+rVV10": -0.34, "HSE06-D3(BJ)": -0.23, "rev-vdW-DF2": -0.13, "RPBE": 0.41}, {"member": "to *O (a back bond)", "note": "Its own record lists a doubt.", "r²SCAN+rVV10": -0.22, "HSE06-D3(BJ)": -0.12, "rev-vdW-DF2": -0.15, "RPBE": 0.3}], "agreement": {"margin": 0.03, "all methods but RPBE": {"on_each_member's_sign": {"agree": 2, "disagree": 0}, "on_each_pair's_order": {"agree": 0, "disagree": 0, "too_close_to_tell": 1}}, "all methods": {"on_each_member's_sign": {"agree": 0, "disagree": 2}, "on_each_pair's_order": {"agree": 0, "disagree": 1}}, "HSE06-D3(BJ) against r²SCAN+rVV10": {"on_each_member's_sign": {"agree": 2, "disagree": 0}, "on_each_pair's_order": {"agree": 1, "disagree": 0}, "mean_difference": 0.105, "mean_absolute_difference_as_percent_of_the_mean_size": 37.5, "mean_absolute_difference_in_changes_between_members_as_percent_of_their_mean_size": 8.3}, "rev-vdW-DF2 against r²SCAN+rVV10": {"on_each_member's_sign": {"agree": 2, "disagree": 0}, "on_each_pair's_order": {"agree": 0, "disagree": 0, "too_close_to_tell": 1}, "mean_difference": 0.14, "mean_absolute_difference_as_percent_of_the_mean_size": 50.0, "mean_absolute_difference_in_changes_between_members_as_percent_of_their_mean_size": 116.7}, "RPBE against r²SCAN+rVV10": {"on_each_member's_sign": {"agree": 0, "disagree": 2}, "on_each_pair's_order": {"agree": 0, "disagree": 1}, "mean_difference": 0.635, "mean_absolute_difference_as_percent_of_the_mean_size": 226.8, "mean_absolute_difference_in_changes_between_members_as_percent_of_their_mean_size": 191.7}}}]}